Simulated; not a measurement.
{"formula": "K3(B12H12)Br", "space_group": "R-3m", "property": "lattice thermal conductivity", "of": {"temperature_K": 600}, "method": {"name": "the phonons' Boltzmann equation with three-phonon, four-phonon and isotope scattering, and wave-like tunnelling between branches, on forces from r²SCAN", "program": "The DFT code, phono3py 4.13 and FourPhonon 1.3, with our own scripts for the force constants", "known_error": "In our tests near 300 K, some in PBEsol, crystals that were too anharmonic for this method or had imaginary modes came out at 0.3 to 4 times the measured value."}, "notes": ["The crystal is taken as perfectly ordered, and any mixing of its elements on one kind of site, as in a solid solution, would usually lower the conductivity, and greatly if their masses differ widely.", "An element's sites are numbered in the order in which the structure lists them.", "Wavevectors q are in the reciprocal axes of the conventional cell.", "The remaining notes are on the crystal's structure and ground state.", "The gap in r²SCAN is typically 20 to 30% too narrow, by our tests."], "caution": "Some of these results are doubtful; see the notes after them.", "structure": {"cell": {"a": 9.975, "c": 11.077}, "sites": [["K", "9d", 0.5, 0, 0.5], ["B", "18h", 0.0591, 0.9409, 0.379], ["B", "18h", 0.0959, 0.9041, 0.5289], ["H", "18h", 0.1006, 0.8994, 0.293], ["H", "18h", 0.1638, 0.8362, 0.5513], ["Br", "3a", 0, 0, 0]], "relaxed_in": "r²SCAN", "starting_structure": "a calculated one from the Materials Project"}, "values": {"conductivity_W_per_m_K": null}, "ground_state": {"method": "r²SCAN", "program": "dft", "energy_above_hull_meV_per_atom": 4, "magnetic_order": "none"}, "notes_on_the_results": {"notes": ["The conductivity isn't settled, since at 600 K the calculated widths of its phonons are on average 25.9% of their frequencies, counting none as over 100%, and we trust this perturbation theory only up to 8%. Without four-phonon scattering, whose calculated rates are unsure once they are so high, the mean width would be 13.8%. The fitted force constants give no imaginary phonon.", "The solution itself came to 1.06 W/(m K), as a mean over directions. That and the figures below may be far off, and count as no values. In our tests, crystals that were too anharmonic mostly came out at 0.4 to 0.9 times their measured conductivities, but CuI at 4 times. The force constants were fitted to the forces in 50 randomly displaced supercells, with Born charges found by perturbation theory with r²SCAN.", "By direction, the solution came to 1.06 W/(m K) in the plane of a and b, and 1.04 along c.", "The heat capacity is 2.53 MJ/(m³ K). In displacements as large as classical thermal motion's, the cubic forces are 22% of the harmonic ones. The strongest bonds set that figure, which says little of a loosely held atom. Over all the modes, most of which carry little heat, the phonons' widths are on average 25.9% of their frequencies, and would be 13.8% without four-phonon scattering. Four-phonon collisions make 32% of the scattering of those that carry the heat.", "Half of the heat is carried by phonons below 50 cm⁻¹, and nine tenths below 128, in a spectrum that reaches 2624 and whose widest gap runs from 1103 to 2542. Half is carried by free paths of over 0.66 nm, in modes that hold 0.66% of the heat capacity. Half is carried by phonons that are faster than 1.9 km/s, and half by those that live longer than 0.35 ps. These medians follow whichever modes still carry the heat, so more scattering can raise them.", "By frequency, in steps of 100 cm⁻¹ from zero, the shares of the heat are 84, 10, 0, 0, 0 and 1%, with 5% above 600. By branch, counted from the lowest at each wavevector, the first 6 carry 11, 27, 10, 20, 1 and 2%, and the other 78 together 30%.", "These are the 8 modes with the largest shares of the heat on this mesh of 225 wavevectors, each with its number of equivalent wavevectors, its frequency, speed and lifetime, and their joint share: branch 2 at q = (1/5, 0, 0), ×6, 23 cm⁻¹, 2.8 km/s, 1.4 ps, 11.6%; branch 4 at q = (0, 0, 1/3), ×2, 38 cm⁻¹, 3.3 km/s, 1.7 ps, 10.1%; branch 4 at q = (0, 1/5, 1/3), ×6, 50 cm⁻¹, 3.1 km/s, 0.41 ps, 4.6%; branch 1 at q = (1/5, 0, 0), ×6, 18 cm⁻¹, 2.2 km/s, 0.65 ps, 3.4%; branch 2 at q = (1/5, 0, 1/3), ×6, 29 cm⁻¹, 2.2 km/s, 0.55 ps, 3.1%; branch 1 at q = (0, 1/5, 1/3), ×6, 27 cm⁻¹, 1.9 km/s, 0.62 ps, 2.7%; branch 4 at q = (1/5, 0, 1/3), ×6, 50 cm⁻¹, 2.8 km/s, 0.26 ps, 2.4%; branch 2 at q = (1/5, 1/5, 1/3), ×12, 38 cm⁻¹, 1.9 km/s, 0.34 ps, 2.3%. The modes nearest Γ also stand for the longer waves that the mesh misses, so their shares, and those of the lowest frequencies, depend on the mesh. The four-phonon rates are sampled at random, so the lifetime and share of a mode that is scattered mostly that way can be far off.", "It would be 4% higher without four-phonon scattering, the same with one isotope of each element, and the same by relaxation times, which treat every collision as resisting the flow. Tunnelling between modes gives 95% of it, or 1.0 W/(m K), which is left out of the shares of the heat above. In grains of 100 nm, whose walls scatter every phonon, it is 1.05 W/(m K), or 99% as much. That includes 1.0 W/(m K) of tunnelling, which was calculated again with the walls' scattering added to the modes' widths. Of the heat in those grains, tunnelling aside, half is carried below 50 cm⁻¹ and nine tenths below 129, and the lowest three branches carry 47%. Tunnelling isn't calculated again for the mean values without four-phonon scattering and with one isotope of each element, but is held at 1.0 W/(m K).", "By the fitted force constants, the lowest optical mode at Γ is 39 cm⁻¹, moving the atoms mostly perpendicular to c, with 80% of its kinetic energy on B (59% on B2 and 22% on B1) and 20% on H (14% on H2); and the lowest mode of the waves that double the cell, at q = (1/2, 0, 1/2), is 20 cm⁻¹, moving the atoms mostly perpendicular to c, with 46% of its kinetic energy on B (33% on B2 and 12% on B1), 42% on K and 11% on H. Under 40 cm⁻¹ the fit can be off by tens of cm⁻¹, and can hide a weak instability. A mode can be low because its atoms are heavy, so these shares needn't show which atom is held most loosely.", "At 600 K its phonons are strongly damped. Heat then also shifts their frequencies, which is left out, and can change the value by a third or more. Hydrogen's zero-point motion is large, and its effect on the force constants is left out. In our test, r²SCAN gave LiH 1.5 times its measured conductivity, and NaH 3 times a pressed pellet's.", "In its harmonic spectrum, by frozen waves, a mode at Γ or on the zone's boundary is too soft, beside the calculation's noise, to be sure of its frequency or that it's real."]}, "run_times": {"this_property": ["Drawing of randomly displaced supercells: 3 s on 4 vCPUs (AMD EPYC).", "r²SCAN single point, 54 runs: from 4 s (84 atoms, 4 k-points) to 17 s (140 atoms, 2×2×2 k-mesh) on 16 vCPUs (AMD EPYC), summing to 7.6 min.", "r²SCAN DFPT permittivity and Born charges with their ground state (28 atoms, 32 k-points, further k-points of its own for the field's response): 10 s on 16 vCPUs (AMD EPYC).", "phono3py and FourPhonon, phonon Boltzmann transport with three-phonon scattering and randomly sampled four-phonon processes, after a fit of force constants to given forces (28 atoms, 225 three-phonon q-points): 4.0 min on 16 vCPUs (AMD EPYC).", "Together these used 3.1 vCPU-hours."]}}